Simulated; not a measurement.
{"formula": "KMnAmWO6", "space_group": "P2_1", "property": "relaxed structure and formation energy", "method": {"name": "r²SCAN+U (U = 1.7 eV on Mn and 3 eV on W)", "program": "dft", "known_error": "On oxides and halides with a U in our tests, it missed measured formation enthalpies by 0.03 eV per atom and volumes by 1% on average."}, "notes": ["DFT took every step of the relaxation. No distortion of lower symmetry was looked for, except any that an order of spins or orbitals brings, so the crystal may be unstable against one.", "The values with spin–orbit coupling rest on a further run, with no atom moved and the spins started along c. All the others leave it out.", "The hull is built from a list of measured and predicted phases of these elements, in the same method. Most of those were relaxed by a learned potential and then loosely by DFT, which in a few left the potential's cell as it was.", "The energies of the metals with a U, and of O₂, F₂ and Cl₂, each have a shift that is fitted to measured formation enthalpies.", "The density takes Am's mass number as 243.", "A label such as O1 counts that element's sites, in the structure's order.", "Our list of phases has no other structure of this formula, so none was compared.", "Nearly all the compounds of Am from which the hull is built are copies of like elements' compounds, so a missing competing phase is likelier than usual.", "A partly filled 5f shell has several states in r²SCAN, and a calculation can end in one that is up to 0.1 eV per atom above the lowest, with another gap and another ranking of the magnetic orders. In our tests against measurement, r²SCAN bound trivalent americium too weakly, by about 0.8 eV for each Am atom, and tetravalent by 0.4. So it can make americium divalent where it really isn't.", "The moments on americium are the spins alone, without the orbital moment. In trivalent americium, the usual kind, the orbital moment cancels the spin, so americium may really have no moment.", "Americium has no stable isotope, so this crystal is radioactive.", "Its gap is called direct or indirect in the zone of the magnetic cell, which is twice as large as the crystal's primitive cell and folds its bands. r²SCAN puts the filled 5f levels of americium too high and the empty ones too low, so the real gap may be much wider than r²SCAN's, as it was by 1.5 to 2 eV in our tests of three dioxides.", "Its band edges weren't searched for again with spin–orbit coupling, so its gap with that may be too wide. Its two gaps alone don't show whether spin–orbit coupling has inverted the bands.", "The formation energy isn't corrected for spin–orbit coupling.", "With spin–orbit coupling a gap in r²SCAN+U is usually too narrow, unless the bands are inverted, so it needn't be nearer the real one than the gap without.", "r²SCAN+U can choose the wrong magnetic order, or give one to a crystal that really has none."], "caution": "Some of these results are doubtful; see the notes after them.", "structure": {"cell": {"a": 5.581, "b": 5.633, "c": 8.176, "beta": 90.44}, "sites": [["K", "2a", 0.2473, 0, 0.0011], ["Mn", "2a", 0.2526, 0.5224, 0.756], ["Am", "2a", 0.2492, 0.0582, 0.5003], ["W", "2a", 0.2419, 0.5157, 0.2489], ["O", "2a", 0.0358, 0.2, 0.7528], ["O", "2a", 0.0695, 0.2228, 0.2496], ["O", "2a", 0.1756, 0.4907, 0.4958], ["O", "2a", 0.2831, 0.517, 0.0261], ["O", "2a", 0.4455, 0.7828, 0.3033], ["O", "2a", 0.4732, 0.8196, 0.6952]], "relaxed_in": "r²SCAN+U (U = 1.7 eV on Mn and 3 eV on W)", "before_relaxation": {"source": "a guess, made by putting other elements into another crystal's structure, with its cell estimated from like compounds, by learned potentials and a fit to DFT's volumes", "space_group": "P2_1", "cell": {"a": 5.579, "b": 5.65, "c": 8.134, "beta": 90.53}, "sites": [["K", "2a", 0.2453, 0, 0.002], ["Mn", "2a", 0.2524, 0.5245, 0.7535], ["Am", "2a", 0.2551, 0.0692, 0.501], ["W", "2a", 0.2393, 0.5156, 0.2511], ["O", "2a", 0.0363, 0.2065, 0.7543], ["O", "2a", 0.0599, 0.2303, 0.2422], ["O", "2a", 0.1638, 0.487, 0.4953], ["O", "2a", 0.2915, 0.5236, 0.0279], ["O", "2a", 0.4481, 0.7798, 0.3122], ["O", "2a", 0.4836, 0.8126, 0.6866]]}}, "values": {"formation_energy_eV_per_atom": -2.538, "energy_above_hull_meV_per_atom": 1, "band_gap_eV": 0.63, "gap_is_direct": false, "least_direct_gap_eV": 0.75, "density_g_per_cm3": 7.97, "volume_Å3_per_atom": 12.85, "magnetic_order": "antiferromagnetic", "kind_of_order_is_decided_in_this_method": false, "net_moment_μB_per_formula_unit": 0.0, "band_gap_with_spin_orbit_eV": 0.39, "dimensions_of_bonding": 3, "is_polar": true, "nearest_neighbours_Å": {"W–O": 1.84, "Mn–O": 2.12, "Am–O": 2.4, "K–O": 2.59}, "neighbours": {"K": "10 O at 2.59 to 3.12 Å [2 more O at 3.43 Å]", "Mn": "6 O at 2.12 to 2.22 Å [MnO₆ octahedron, angles 79 to 102°]", "Am": "8 O at 2.40 to 2.68 Å [4 more O at 3.22 to 3.31 Å]", "W": "6 O at 1.84 to 2.06 Å [WO₆ octahedron, uneven bonds, angles 81 to 98°]", "O1 and O2": "1 W at 1.87 to 1.91 Å, 1 Mn at 2.12 to 2.18 Å (W–O–Mn 152 to 157°), 1 Am at 2.46 to 2.52 Å and 2 K (1 at 2.59 to 2.60 and 1 at 3.07 to 3.12 Å)", "O3": "1 W at 2.06 Å, 1 Mn at 2.17 Å and 2 Am at 2.40 and 2.47 Å", "O4": "1 W at 1.84 Å, 1 Mn at 2.21 Å (W–O–Mn 168°) and 4 K at 2.63 to 2.97 Å", "O5 and O6": "1 W at 1.94 to 1.99 Å, 1 Mn at 2.14 to 2.22 Å (W–O–Mn 147 to 150°), 2 Am at 2.42 to 2.68 Å and 1 K at 2.96 to 2.99 Å"}, "shortest_distances_of_other_pairs_Å": {"Am–W": 3.3, "Mn–Am": 3.35, "K–Mn": 3.36, "K–W": 3.4, "Mn–W": 3.92, "K–K": 3.94, "Am–Am": 3.96}, "lowest_mixture_of_other_formulas": [{"formula": "Am2WO6", "space_group": "C2/c", "share_of_atoms": 0.45, "formation_energy_eV_per_atom": -2.968, "structure_is_by_analogy": true}, {"formula": "K2WO4", "space_group": "C2/m", "share_of_atoms": 0.35, "formation_energy_eV_per_atom": -2.314, "structure_is_from": "the Materials Project"}, {"formula": "MnO", "space_group": "Fm-3m", "share_of_atoms": 0.2, "formation_energy_eV_per_atom": -1.97, "structure_is_from": "the Materials Project"}], "energy_above_that_mixture_meV_per_atom": 1}, "notes_on_the_results": {"notes": ["Through its 6 O, Mn shares a face with 1 Am, edges with 2 Am, and corners with 1 Am and 6 W. Through its 8 O, Am shares faces with 1 Mn and 1 W, edges with 2 Mn, 2 Am and 2 W, and corners with 1 Mn, 2 Am and 1 W. Through its 6 O, W shares a face with 1 Am, edges with 2 Am, and corners with 6 Mn and 1 Am. That count leaves out K.", "The formation energy is relative to bcc K, Mn's fitted energy, distorted double hcp Am (antiferromagnetic in r²SCAN, unlike the real metal), W's fitted energy and O₂'s fitted energy.", "The relaxed crystal is itself among the listed phases, one built by analogy with a form of KNdMnWO₆.", "The magnetic order is undecided, since the lowest states are too close to rank with confidence.", "Occupations of the d shells' natural orbitals, out of 1 for each spin, with U = 1.7 eV on Mn and 3 eV on W: Mn, majority 0.99 × 3, 0.98 × 2 and minority 0.09 × 2, 0.03 × 3; W, majority 0.40 × 2, 0.35 × 2, 0.34 and minority 0.39 × 2, 0.34 × 2, 0.32."]}, "run_times": {"relaxation_and_ground_state": ["r²SCAN+U single point (20 atoms, 36 k-points, spin-polarised): 2.4 min on 4 vCPUs (Intel Xeon).", "r²SCAN+U single point, 24 runs (spin-polarised): from 36 s (20 atoms, 60 k-points, light settings) to 3.8 min (20 atoms, 192 k-points) on 16 vCPUs, summing to 33 min.", "r²SCAN+U relaxation (20 atoms, 72 k-points, spin-polarised, 11 steps): 19 min on 16 vCPUs (Intel Xeon).", "r²SCAN+U single point with band energies, 3 runs (40 atoms, spin-polarised): from 3.4 min (30 k-points, bands at 16 k-points) to 13 min (84 k-points, bands at 109 k-points) on 16 vCPUs (Intel Xeon), summing to 24 min.", "r²SCAN+U+SOC single point with band energies (40 atoms, 30 k-points, bands at 16 k-points): 23 min on 16 vCPUs (Intel Xeon).", "Together these used 26 vCPU-hours."]}}